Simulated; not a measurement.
{"formula": "La3Pd2Sb4", "space_group": "C2/m", "property": "relaxed structure and formation energy", "method": {"name": "r²SCAN+rVV10", "program": "dft"}, "notes": ["A learned potential took the relaxation's first steps, and DFT finished it. No distortion of lower symmetry was looked for, except any that an order of spins or orbitals brings, so the crystal may be unstable against one.", "The values with spin–orbit coupling rest on a further run, with no atom moved. All the others leave it out.", "The hull is built from a list of measured and predicted phases of these elements, in the same method. Most of those were relaxed by a learned potential and then loosely by DFT, which in a few left the potential's cell as it was.", "In our tests the cohesive energies of 22 transition metals missed by 0.4 eV per atom on average, and a compound carries its elements' errors in proportion.", "The states at the Fermi level are averaged over about 0.1 eV.", "A label such as La1 counts that element's sites, in the structure's order.", "The formation energy is relative to double hcp La, fcc Pd (ferromagnetic in r²SCAN+rVV10, unlike the real metal; the moments lower that metal by about 10 meV per Pd atom) and rhombohedral Sb.", "Our list of phases has no other structure of this formula, so none was compared."], "structure": {"cell": {"a": 11.702, "b": 4.697, "c": 9.246, "beta": 108.64}, "sites": [["La", "2a", 0, 0, 0], ["La", "4i", 0.3665, 0, 0.2923], ["Pd", "4i", 0.3118, 0, 0.5971], ["Sb", "4i", 0.0797, 0, 0.3992], ["Sb", "4i", 0.3036, 0, 0.8925]], "relaxed_in": "r²SCAN+rVV10", "before_relaxation": {"source": "a calculated one from the Alexandria database", "space_group": "C2/m", "cell": {"a": 11.739, "b": 4.727, "c": 9.306, "beta": 108.74}, "sites": [["La", "2a", 0, 0, 0], ["La", "4i", 0.3668, 0, 0.2948], ["Pd", "4i", 0.312, 0, 0.6016], ["Sb", "4i", 0.0795, 0, 0.3973], ["Sb", "4i", 0.3015, 0, 0.8957]]}}, "values": {"formation_energy_eV_per_atom": -1.11, "energy_above_hull_meV_per_atom": 99, "cohesive_energy_eV_per_atom": 4.75, "band_gap_eV": 0.0, "states_at_fermi_level_per_eV_per_atom": 0.33, "unenhanced_sommerfeld_coefficient_mJ_per_K2_per_mol_of_atoms": 0.77, "density_g_per_cm3": 7.7, "volume_Å3_per_atom": 26.75, "magnetic_order": "none", "formation_energy_with_spin_orbit_eV_per_atom": -1.11, "band_gap_with_spin_orbit_eV": 0.0, "states_at_fermi_level_with_spin_orbit_per_eV_per_atom": 0.33, "dimensions_of_bonding": 3, "is_polar": false, "nearest_neighbours_Å": {"Pd–Sb": 2.66, "La–Pd": 3.08, "La–Sb": 3.2}, "neighbours": {"La1": "8 Sb (4 at 3.21, 2 at 3.51 and 2 at 3.98 Å)", "La2": "4 Pd (1 at 3.08, 2 at 3.50 and 1 at 3.57 Å) and 7 Sb at 3.20 to 3.59 Å [1 more Sb at 3.79 Å]", "Pd": "4 Sb (2 at 2.66, 1 at 2.75 and 1 at 2.76 Å), 2 Pd at 3.03 Å and 4 La (1 at 3.08, 2 at 3.50 and 1 at 3.57 Å)", "Sb1": "3 Pd (2 at 2.66 and 1 at 2.75 Å), 1 Sb at 3.03 Å and 5 La (2 at 3.34, 1 at 3.51 and 2 at 3.59 Å) [1 more La at 3.79 Å]", "Sb2": "1 Pd at 2.76 Å, 6 La (5 at 3.20 to 3.53 and 1 at 3.98 Å) and 2 Sb at 3.55 Å [1 more La at 4.70 Å]"}, "lowest_mixture_of_other_formulas": [{"formula": "LaPd2Sb2", "space_group": "P4/nmm", "share_of_atoms": 0.556, "formation_energy_eV_per_atom": -0.96, "structure_is_from": "the Materials Project"}, {"formula": "LaSb", "space_group": "Fm-3m", "share_of_atoms": 0.444, "formation_energy_eV_per_atom": -1.52, "structure_is_from": "the Materials Project"}], "energy_above_that_mixture_meV_per_atom": 99}, "notes_on_the_results": {"notes": ["No lower state came from starting with parallel or opposed spins."], "on_the_method": {"known_error": "On compounds with a large volume per atom in our tests, it missed measured formation enthalpies by 0.06 eV per atom and volumes by 1.7% on average. Its competing phases and elements may have used any of our builds. Put on one zero, their energies agreed within 0.13 meV per atom in nine of ten, but about one magnetic run in fifty ended in another state."}}, "run_times": {"relaxation_and_ground_state": ["The learned potential PET-MAD, first guess at the structure, which DFT may not use (9 atoms): 13 s on 4 vCPUs (AMD EPYC).", "r²SCAN+rVV10 single point, 3 runs (9 atoms): from 10 s (36 k-points, spin-polarised) to 15 s (144 k-points, light settings) on 4 vCPUs (AMD EPYC), summing to 37 s.", "r²SCAN+rVV10 single point, 9 runs: from 8 s (9 atoms, 120 k-points, spin-polarised, light settings) to 22 s (18 atoms, 72 k-points, spin-polarised, light settings) on 16 vCPUs (AMD EPYC), summing to 2.0 min.", "r²SCAN+rVV10 relaxation (9 atoms, 180 k-points, 7 steps): 24 s on 16 vCPUs (AMD EPYC).", "r²SCAN+rVV10 single point with band energies (9 atoms, 200 k-points, bands at 282 k-points): 26 s on 16 vCPUs (AMD EPYC).", "r²SCAN+rVV10 single point with density of states (9 atoms, 100 k-points, 800-point k-mesh for the density of states): 14 s on 16 vCPUs (AMD EPYC).", "r²SCAN+rVV10+SOC single point with density of states (9 atoms, 100 k-points, 800-point k-mesh for the density of states): 44 s on 16 vCPUs (AMD EPYC).", "Together these used 64 vCPU-minutes."]}}